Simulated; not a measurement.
{"material": "amorphous HfMgO₃ on monolayer MoTe₂", "family": "amorphous insulators on monolayer channels", "design": {"channel": "MoTe2", "host": "Hf", "guest": "Mg", "share": 0.5, "nitrogen": 0}, "what": "one periodic stack of amorphous HfMgO₃ and monolayer MoTe₂, with two interfaces", "formula": "Hf30Mg30Mo12H8O94Te24", "method": "A stack is periodic, with one perfect trigonal prismatic sheet of 12 formula units between the two faces of a film of the insulator. The film was melted and quenched alone by the learned potential PET-MAD, with every mass set to 25 u, and four hydrogens on each face, which extra anions balance (two H₂O in an oxide). Restraints kept it within 21 Å, the anions apart, and each hydrogen on an anion near its face. That potential, with D3's dispersion, laid the sheet on the film and set the stack's height. Then r²SCAN+rVV10 relaxed its atoms for up to about eight steps at Γ, and r²SCAN at one other k-point lined up the sheet and the film's middle by the potentials at their atoms. The insulator's edges are medians over 6 cells of the glass alone, which PET-MAD quenched and r²SCAN relaxed. They are from PBE0 with 1/ε∞ of exact exchange, in one snapshot of PET-MAD's zero-point and 300 K vibrations. The sheet is cut from the 2H crystal, as r²SCAN+rVV10 relaxes that. Its edges are the free sheet's in HSE06, each moved as spin–orbit coupling moves r²SCAN's. The code is our DFT code, but for the crystal, the spin–orbit shifts and the glass's ε∞, which are VASP's.", "check_against_measurements": {"summary": "This method failed its check, against 20 barriers for holes by photoemission on MoS₂ and WS₂ of one or more layers. A change of insulator was 1.31 eV off (root mean square), where 0.5 was allowed and predicting no change gives 1.28. The values were 1.0 eV off, and the worst, one each of TiO₂ and ZnO, 2.5 eV. Three changes of channel on silica were 0.95 eV off, against 0.57. Six conduction edges by internal photoemission were from 0.4 eV too low to 1.4 eV too high. These figures are from before hydrogen was tethered to the anions in the melt. The channel's gap, which the barrier for electrons subtracts, is unchecked, as are the density, the permittivity and the bonds.", "properties": {}}, "caveats": ["The barriers rest on the dipoles of the film's faces, which the potential and the assumed amount of hydrogen set, and the standard errors leave that out. The potential feels no long-range field, and nothing keeps a film unpolarised. So a stack's barriers are for the film's middle, between faces whose own can differ by 2 eV. An insulator that is grown on a sheet may meet it quite differently, and its screening of the sheet's gap isn't included.", "A stack has a gap if r²SCAN gives it over 0.3 eV at its one k-point. The others are averaged in, and the mean is unsound if they are the majority.", "By our own rule, a cell is partly crystallised if its cations' strongest Bragg peak is over half a perfect crystal's. Glassy ones have 0.15 to 0.4 of it, and some lie between.", "The hybrid's gaps of these glasses can miss those of real films by about 2 eV either way. Silica's is 9.9 eV against a measured 8.9 (Afanas'ev and Stesmans, 2000).", "The quick quench leaves defects in some films, such as molecules of water, or silicon with under four anions."], "this_stack": {"electron_barrier_ev": 2.488, "hole_barrier_ev": 2.306, "r2scan_gap_at_one_k_point_ev": 1.52}, "mean_of_all_stacks": {"electron_barrier_ev": 2.432, "hole_barrier_ev": 2.361, "percent_with_a_gap": 100.0}, "partly_crystallised": false, "strongest_bragg_peak_of_the_cations": 0.173, "closest_pair_across_without_hydrogen": {"atoms": "Te–O", "angstrom": 3.12}, "hydrogens_on_no_anion": 0, "oxygens_with_two_or_more_hydrogens": 0, "quench_ps": 15.0, "structure_from_learned_potential": {"lattice_angstrom": [[12.271, 0.0, 0.0], [-6.135, 10.627, 0.0], [0.0, 0.0, 25.084]], "sites_fractional": [["Mo", 0.1262, 0.6426, 0.0673], ["Te", 0.7911, 0.3107, 0.9958], ["Te", 0.7939, 0.31, 0.1391], ["Mo", 0.2928, 0.9748, 0.0683], ["Te", 0.959, 0.6439, 0.9964], ["Te", 0.9604, 0.6424, 0.1398], ["Mo", 0.1266, 0.1427, 0.0672], ["Te", 0.79, 0.8065, 0.9995], ["Te", 0.7907, 0.8074, 0.1409], ["Mo", 0.2911, 0.4739, 0.0652], ["Te", 0.9575, 0.1393, 0.9962], ["Te", 0.9605, 0.1437, 0.139], ["Mo", 0.4589, 0.8088, 0.0682], ["Te", 0.1242, 0.4757, 0.9945], ["Te", 0.1266, 0.4748, 0.1376], ["Mo", 0.4593, 0.3084, 0.0668], ["Te", 0.1258, 0.9741, 0.9968], ["Te", 0.1267, 0.9772, 0.1395], ["Mo", 0.6237, 0.6398, 0.0691], ["Te", 0.2925, 0.307, 0.9941], ["Te", 0.2931, 0.3102, 0.1376], ["Mo", 0.7917, 0.9752, 0.0693], ["Te", 0.4612, 0.6442, 0.996], ["Te", 0.4539, 0.6376, 0.138], ["Mo", 0.626, 0.1435, 0.0682], ["Te", 0.2931, 0.8091, 0.9962], ["Te", 0.2922, 0.8078, 0.1397], ["Mo", 0.7932, 0.477, 0.0682], ["Te", 0.4579, 0.139, 0.9961], ["Te", 0.4592, 0.143, 0.1393], ["Mo", 0.9592, 0.809, 0.0693], ["Te", 0.6271, 0.4763, 0.9963], ["Te", 0.625, 0.4737, 0.1396], ["Mo", 0.9586, 0.3089, 0.0667], ["Te", 0.626, 0.9765, 0.9978], ["Te", 0.625, 0.9758, 0.1398], ["O", 0.2114, 0.9892, 0.3286], ["O", 0.9944, 0.5979, 0.632], ["Hf", 0.5709, 0.0639, 0.4823], ["O", 0.9934, 0.8823, 0.6436], ["Hf", 0.6092, 0.7049, 0.3106], ["Hf", 0.3686, 0.3375, 0.6014], ["O", 0.4506, 0.6787, 0.4416], ["Mg", 0.2036, 0.1611, 0.3622], ["O", 0.7633, 0.4994, 0.8534], ["O", 0.2122, 0.412, 0.4511], ["Mg", 0.426, 0.7456, 0.5264], ["O", 0.0947, 0.9132, 0.4524], ["Hf", 0.8369, 0.8917, 0.6692], ["Mg", 0.865, 0.6945, 0.4692], ["O", 0.5795, 0.536, 0.3239], ["Hf", 0.0367, 0.4168, 0.7457], ["O", 0.7724, 0.0398, 0.311], ["Hf", 0.8562, 0.5422, 0.781], ["O", 0.4588, 0.93, 0.3399], ["Mg", 0.7453, 0.2947, 0.8575], ["O", 0.6988, 0.6759, 0.4223], ["Hf", 0.1191, 0.5096, 0.4758], ["O", 0.9235, 0.2393, 0.6027], ["O", 0.4476, 0.4167, 0.4333], ["Hf", 0.9357, 0.8595, 0.5632], ["O", 0.2394, 0.7367, 0.6094], ["Mg", 0.8704, 0.1683, 0.6761], ["O", 0.9622, 0.068, 0.6939], ["O", 0.2025, 0.1645, 0.4447], ["Hf", 0.4503, 0.0765, 0.8357], ["Mg", 0.1308, 0.0613, 0.6775], ["O", 0.3935, 0.6433, 0.8376], ["O", 0.366, 0.2415, 0.5317], ["O", 0.5277, 0.5523, 0.7195], ["Mg", 0.2356, 0.0793, 0.5575], ["O", 0.3955, 0.2072, 0.3711], ["Mg", 0.9421, 0.7047, 0.6674], ["O", 0.1911, 0.3039, 0.5695], ["Hf", 0.5771, 0.417, 0.8406], ["Hf", 0.6782, 0.9956, 0.8293], ["O", 0.6766, 0.6928, 0.8176], ["O", 0.4894, 0.4923, 0.8806], ["Mg", 0.5383, 0.9183, 0.6862], ["O", 0.3181, 0.4511, 0.646], ["O", 0.4401, 0.0064, 0.66], ["Mg", 0.6222, 0.7272, 0.7447], ["O", 0.3365, 0.7405, 0.7219], ["O", 0.5814, 0.4421, 0.6104], ["Hf", 0.0108, 0.1224, 0.7748], ["Mg", 0.4369, 0.3819, 0.3494], ["O", 0.939, 0.2277, 0.7554], ["O", 0.2535, 0.8267, 0.3985], ["Mg", 0.6387, 0.0101, 0.3635], ["O", 0.0501, 0.4763, 0.5535], ["O", 0.5901, 0.3104, 0.4713], ["O", 0.6539, 0.3993, 0.7669], ["O", 0.1084, 0.7869, 0.7043], ["O", 0.6448, 0.1358, 0.8003], ["O", 0.0469, 0.9751, 0.7872], ["O", 0.7928, 0.781, 0.3168], ["O", 0.6885, 0.1078, 0.6861], ["Hf", 0.7538, 0.3316, 0.4288], ["Mg", 0.7763, 0.6274, 0.3582], ["Mg", 0.0188, 0.1537, 0.5765], ["Hf", 0.2854, 0.1709, 0.7873], ["O", 0.383, 0.6375, 0.3287], ["O", 0.6598, 0.8585, 0.6684], ["O", 0.872, 0.3446, 0.6927], ["O", 0.2001, 0.5923, 0.3995], ["O", 0.9592, 0.7323, 0.8029], ["O", 0.5614, 0.2543, 0.8691], ["Mg", 0.3276, 0.4561, 0.8383], ["Hf", 0.3794, 0.9232, 0.5887], ["O", 0.2854, 0.8696, 0.8057], ["O", 0.5533, 0.9185, 0.4358], ["O", 0.5185, 0.094, 0.5583], ["O", 0.9523, 0.4436, 0.4365], ["Hf", 0.9233, 0.4089, 0.6156], ["O", 0.7316, 0.4622, 0.3916], ["O", 0.9037, 0.8816, 0.8889], ["O", 0.965, 0.7283, 0.5399], ["O", 0.2107, 0.4429, 0.7705], ["O", 0.1127, 0.48, 0.6704], ["Hf", 0.6095, 0.4481, 0.6903], ["O", 0.6613, 0.865, 0.8874], ["Mg", 0.0633, 0.8793, 0.3739], ["O", 0.9839, 0.1643, 0.4949], ["Hf", 0.8574, 0.8238, 0.8134], ["O", 0.8538, 0.3751, 0.7928], ["O", 0.2715, 0.1451, 0.628], ["O", 0.3931, 0.0538, 0.4512], ["O", 0.8176, 0.9738, 0.4198], ["Mg", 0.377, 0.0273, 0.3648], ["Mg", 0.3998, 0.1356, 0.6871], ["O", 0.8354, 0.9879, 0.8038], ["Mg", 0.6559, 0.3855, 0.545], ["O", 0.2277, 0.9217, 0.5538], ["Mg", 0.2449, 0.4695, 0.3687], ["O", 0.5733, 0.7561, 0.2405], ["O", 0.3978, 0.3607, 0.7955], ["Hf", 0.6673, 0.8751, 0.5808], ["Hf", 0.3997, 0.2264, 0.4522], ["Hf", 0.9922, 0.0186, 0.4547], ["O", 0.4462, 0.1581, 0.7696], ["O", 0.7813, 0.1558, 0.879], ["O", 0.2354, 0.0321, 0.729], ["O", 0.6046, 0.8177, 0.3658], ["O", 0.1835, 0.2189, 0.7334], ["Hf", 0.3915, 0.7818, 0.7985], ["O", 0.8025, 0.5692, 0.7064], ["Hf", 0.3365, 0.418, 0.7204], ["O", 0.7195, 0.5512, 0.5107], ["O", 0.4507, 0.4893, 0.5474], ["Hf", 0.3974, 0.7804, 0.3865], ["O", 0.044, 0.5803, 0.7567], ["O", 0.7523, 0.3402, 0.5921], ["Mg", 0.0699, 0.646, 0.4027], ["O", 0.5915, 0.7403, 0.5244], ["O", 0.8503, 0.8527, 0.4926], ["Hf", 0.2326, 0.8779, 0.4738], ["O", 0.1507, 0.2139, 0.8371], ["O", 0.2616, 0.335, 0.3401], ["O", 0.8577, 0.9936, 0.5959], ["O", 0.2865, 0.5748, 0.5274], ["Mg", 0.8397, 0.1674, 0.5273], ["Hf", 0.3916, 0.5185, 0.4797], ["O", 0.7574, 0.7552, 0.6031], ["Mg", 0.6197, 0.171, 0.6223], ["O", 0.0664, 0.0345, 0.5413], ["O", 0.0235, 0.0186, 0.3726], ["Mg", 0.5552, 0.6751, 0.8723], ["Mg", 0.1679, 0.263, 0.4935], ["Hf", 0.138, 0.8704, 0.773], ["Mg", 0.082, 0.673, 0.5623], ["Hf", 0.7041, 0.2508, 0.7351], ["O", 0.8086, 0.7916, 0.7326], ["O", 0.5958, 0.2691, 0.6799], ["O", 0.4944, 0.8448, 0.5994], ["O", 0.7433, 0.2293, 0.4946], ["Mg", 0.633, 0.601, 0.5624], ["O", 0.1314, 0.6824, 0.4842], ["Hf", 0.172, 0.6711, 0.6806], ["O", 0.6828, 0.0023, 0.5273], ["O", 0.3903, 0.8746, 0.5084], ["O", 0.2877, 0.0735, 0.8499], ["O", 0.9493, 0.7026, 0.3912], ["O", 0.5708, 0.8629, 0.7686], ["Mg", 0.6302, 0.4924, 0.4435], ["Mg", 0.8536, 0.9548, 0.3441], ["O", 0.4935, 0.9345, 0.8523], ["Mg", 0.2029, 0.4674, 0.594], ["Hf", 0.667, 0.814, 0.4449], ["O", 0.6496, 0.1598, 0.3999], ["O", 0.4145, 0.319, 0.688], ["H", 0.3616, 0.6473, 0.2927], ["H", 0.208, 0.9789, 0.2906], ["H", 0.5951, 0.8429, 0.2375], ["H", 0.8082, 0.1069, 0.2856], ["H", 0.1327, 0.1672, 0.87], ["H", 0.961, 0.871, 0.9115], ["H", 0.7435, 0.8791, 0.8986], ["H", 0.8298, 0.1535, 0.9088]]}, "structure_after_r2scan": {"lattice_angstrom": [[12.271, 0.0, 0.0], [-6.135, 10.627, 0.0], [0.0, 0.0, 25.084]], "sites_fractional": [["Mo", 0.0758, 0.5977, 0.0722], ["Te", 0.7423, 0.267, 0.0011], ["Te", 0.7436, 0.2646, 0.1441], ["Mo", 0.2454, 0.9306, 0.0727], ["Te", 0.9094, 0.5975, 0.0001], ["Te", 0.9105, 0.5986, 0.1448], ["Mo", 0.0761, 0.098, 0.0717], ["Te", 0.7397, 0.7594, 0.0017], ["Te", 0.7429, 0.7626, 0.1443], ["Mo", 0.2423, 0.4298, 0.0709], ["Te", 0.9077, 0.0952, 0.0003], ["Te", 0.9089, 0.0965, 0.1437], ["Mo", 0.4084, 0.7627, 0.0727], ["Te", 0.0748, 0.4305, 0.0001], ["Te", 0.0761, 0.4297, 0.1431], ["Mo", 0.4089, 0.2625, 0.0719], ["Te", 0.0787, 0.9302, 0.0019], ["Te", 0.0766, 0.9312, 0.1435], ["Mo", 0.5738, 0.595, 0.0732], ["Te", 0.2431, 0.2632, 0.9994], ["Te", 0.2424, 0.2642, 0.1433], ["Mo", 0.7419, 0.929, 0.0722], ["Te", 0.4105, 0.5984, 0.0004], ["Te", 0.406, 0.5941, 0.1443], ["Mo", 0.5754, 0.0995, 0.0723], ["Te", 0.2433, 0.7636, 0.0005], ["Te", 0.2427, 0.763, 0.1446], ["Mo", 0.7439, 0.4326, 0.0732], ["Te", 0.4093, 0.0965, 0.9997], ["Te", 0.4096, 0.0978, 0.1446], ["Mo", 0.9093, 0.7627, 0.0722], ["Te", 0.5769, 0.4302, 0.0011], ["Te", 0.5747, 0.4289, 0.1447], ["Mo", 0.9085, 0.263, 0.0718], ["Te", 0.5748, 0.9313, 0.0013], ["Te", 0.5758, 0.9324, 0.1429], ["O", 0.2245, 0.9984, 0.3266], ["O", 0.006, 0.6085, 0.631], ["Hf", 0.5822, 0.0744, 0.4809], ["O", 0.006, 0.8925, 0.6424], ["Hf", 0.6186, 0.712, 0.3093], ["Hf", 0.3818, 0.349, 0.6004], ["O", 0.465, 0.6879, 0.4394], ["Mg", 0.2159, 0.1709, 0.3603], ["O", 0.7716, 0.5009, 0.8541], ["O", 0.226, 0.424, 0.4495], ["Mg", 0.4396, 0.7576, 0.5257], ["O", 0.1063, 0.9229, 0.4505], ["Hf", 0.8488, 0.9006, 0.668], ["Mg", 0.8767, 0.7037, 0.4677], ["O", 0.5922, 0.5448, 0.3227], ["Hf", 0.0469, 0.427, 0.7442], ["O", 0.7852, 0.0506, 0.3093], ["Hf", 0.8655, 0.5522, 0.7811], ["O", 0.4716, 0.9375, 0.3382], ["Mg", 0.7509, 0.3059, 0.8555], ["O", 0.7125, 0.6855, 0.4212], ["Hf", 0.1321, 0.5215, 0.4745], ["O", 0.9375, 0.2513, 0.6009], ["O", 0.4599, 0.427, 0.432], ["Hf", 0.949, 0.87, 0.5618], ["O", 0.2512, 0.7485, 0.6091], ["Mg", 0.8826, 0.1771, 0.6738], ["O", 0.9721, 0.0762, 0.6941], ["O", 0.2149, 0.1745, 0.443], ["Hf", 0.4564, 0.0836, 0.8344], ["Mg", 0.1421, 0.0719, 0.6761], ["O", 0.4047, 0.6542, 0.8368], ["O", 0.3799, 0.2532, 0.5299], ["O", 0.5382, 0.562, 0.7189], ["Mg", 0.2483, 0.0912, 0.5561], ["O", 0.4074, 0.2166, 0.3693], ["Mg", 0.9537, 0.7143, 0.6671], ["O", 0.204, 0.3156, 0.5671], ["Hf", 0.585, 0.4248, 0.8408], ["Hf", 0.6882, 0.0069, 0.8294], ["O", 0.6877, 0.703, 0.8166], ["O", 0.5005, 0.5039, 0.8806], ["Mg", 0.5492, 0.9271, 0.6847], ["O", 0.3291, 0.46, 0.645], ["O", 0.4521, 0.0179, 0.6588], ["Mg", 0.6347, 0.738, 0.7435], ["O", 0.3486, 0.7523, 0.7207], ["O", 0.5926, 0.4511, 0.6101], ["Hf", 0.0195, 0.1332, 0.7744], ["Mg", 0.449, 0.3911, 0.3477], ["O", 0.9467, 0.2372, 0.7544], ["O", 0.2668, 0.8379, 0.3972], ["Mg", 0.6519, 0.0186, 0.3622], ["O", 0.0627, 0.4881, 0.5519], ["O", 0.6021, 0.3192, 0.4688], ["O", 0.6618, 0.41, 0.767], ["O", 0.1177, 0.7952, 0.7054], ["O", 0.6522, 0.1447, 0.7984], ["O", 0.0572, 0.987, 0.7892], ["O", 0.8028, 0.7901, 0.314], ["O", 0.7008, 0.1173, 0.6845], ["Hf", 0.7664, 0.3406, 0.4269], ["Mg", 0.7887, 0.6373, 0.3563], ["Mg", 0.0315, 0.165, 0.5746], ["Hf", 0.2926, 0.1798, 0.7867], ["O", 0.396, 0.6453, 0.3281], ["O", 0.6718, 0.868, 0.6674], ["O", 0.885, 0.355, 0.6907], ["O", 0.2145, 0.6044, 0.3981], ["O", 0.9682, 0.7418, 0.8034], ["O", 0.5653, 0.2605, 0.869], ["Mg", 0.3388, 0.4666, 0.8372], ["Hf", 0.3909, 0.9343, 0.5876], ["O", 0.2973, 0.881, 0.804], ["O", 0.5658, 0.9281, 0.435], ["O", 0.5297, 0.1055, 0.5569], ["O", 0.9653, 0.4538, 0.4352], ["Hf", 0.9348, 0.4199, 0.6139], ["O", 0.7458, 0.4728, 0.3903], ["O", 0.8961, 0.8776, 0.8923], ["O", 0.9775, 0.7385, 0.5383], ["O", 0.2214, 0.453, 0.7694], ["O", 0.1254, 0.4918, 0.6695], ["Hf", 0.6196, 0.4568, 0.6905], ["O", 0.6692, 0.8762, 0.888], ["Mg", 0.0762, 0.8898, 0.372], ["O", 0.9955, 0.1745, 0.4928], ["Hf", 0.8682, 0.8351, 0.8142], ["O", 0.8623, 0.3838, 0.7909], ["O", 0.2833, 0.1565, 0.6267], ["O", 0.4056, 0.0638, 0.4494], ["O", 0.8297, 0.9832, 0.4176], ["Mg", 0.3897, 0.0355, 0.3631], ["Mg", 0.4104, 0.1457, 0.687], ["O", 0.8461, 0.9993, 0.8053], ["Mg", 0.6658, 0.3924, 0.5434], ["O", 0.2399, 0.9331, 0.5523], ["Mg", 0.2569, 0.4784, 0.3673], ["O", 0.5723, 0.7568, 0.2393], ["O", 0.4076, 0.3702, 0.7954], ["Hf", 0.6805, 0.8864, 0.5798], ["Hf", 0.4118, 0.2364, 0.4504], ["Hf", 0.0041, 0.0286, 0.4528], ["O", 0.4525, 0.1678, 0.7691], ["O", 0.7879, 0.1692, 0.8788], ["O", 0.2422, 0.0399, 0.7282], ["O", 0.6181, 0.8272, 0.3643], ["O", 0.1929, 0.2286, 0.7325], ["Hf", 0.4036, 0.7926, 0.7977], ["O", 0.813, 0.5788, 0.7063], ["Hf", 0.347, 0.4272, 0.7196], ["O", 0.7312, 0.5594, 0.5096], ["O", 0.4639, 0.5004, 0.5464], ["Hf", 0.4097, 0.7892, 0.3853], ["O", 0.0521, 0.5884, 0.7564], ["O", 0.7633, 0.3497, 0.5912], ["Mg", 0.0835, 0.6572, 0.4005], ["O", 0.6044, 0.7517, 0.5232], ["O", 0.8621, 0.8636, 0.4915], ["Hf", 0.2446, 0.8882, 0.4725], ["O", 0.1598, 0.2273, 0.8367], ["O", 0.2738, 0.3447, 0.3381], ["O", 0.8708, 0.0053, 0.5955], ["O", 0.3001, 0.5868, 0.526], ["Mg", 0.8519, 0.1788, 0.5257], ["Hf", 0.4045, 0.5294, 0.4787], ["O", 0.7706, 0.7663, 0.6016], ["Mg", 0.6305, 0.181, 0.6215], ["O", 0.0788, 0.0452, 0.5397], ["O", 0.0357, 0.0286, 0.3706], ["Mg", 0.5676, 0.6868, 0.8712], ["Mg", 0.1795, 0.2738, 0.4911], ["Hf", 0.1478, 0.8812, 0.7735], ["Mg", 0.0946, 0.6833, 0.5612], ["Hf", 0.7181, 0.2597, 0.7336], ["O", 0.8223, 0.8054, 0.7329], ["O", 0.6077, 0.2789, 0.68], ["O", 0.5075, 0.8573, 0.5982], ["O", 0.7545, 0.2405, 0.4934], ["Mg", 0.6463, 0.6106, 0.5616], ["O", 0.1444, 0.6936, 0.4827], ["Hf", 0.1832, 0.6821, 0.6801], ["O", 0.695, 0.0136, 0.5266], ["O", 0.4021, 0.8851, 0.5073], ["O", 0.2932, 0.0798, 0.8487], ["O", 0.9627, 0.7131, 0.3886], ["O", 0.5827, 0.8738, 0.7683], ["Mg", 0.6431, 0.5017, 0.4419], ["Mg", 0.8654, 0.9639, 0.3415], ["O", 0.5034, 0.9444, 0.8518], ["Mg", 0.2154, 0.4785, 0.5927], ["Hf", 0.6801, 0.8238, 0.4436], ["O", 0.6621, 0.1689, 0.3981], ["O", 0.425, 0.3279, 0.6881], ["H", 0.3745, 0.6547, 0.292], ["H", 0.2206, 0.989, 0.2886], ["H", 0.5857, 0.8415, 0.2395], ["H", 0.8199, 0.1178, 0.2839], ["H", 0.1435, 0.1829, 0.8703], ["H", 0.9664, 0.8924, 0.9142], ["H", 0.7513, 0.8901, 0.8996], ["H", 0.8366, 0.1669, 0.9085]]}, "definitions": "The barrier for holes is the channel's valence edge less the insulator's, and that for electrons is the insulator's conduction edge less the channel's. By our own rule, the glass's valence edge passes over one filled level for every 20 anions, which in oxides usually puts it 0.2 to 0.7 eV under the highest, and with nitrogen can put it further. Its conduction edge passes over up to as many empty levels that are spread over fewer than ten atoms.", "run_times": ["r²SCAN and HSE06 on the channel in our DFT code, 2 runs (3 to 12 atoms): 17 to 235 s each on 16 vCPUs (AMD EPYC, Intel Xeon).", "melt, quench and vibrations of the glass with PET-MAD, 6 runs (110 atoms): 1,648 to 2,528 s each on 4 vCPUs (AMD EPYC).", "r²SCAN relaxation of the glass in our DFT code, 6 runs (110 atoms): 123 to 495 s each on 16 vCPUs (AMD EPYC, Intel Xeon).", "levels of the glass in our DFT code, once with HSE06 and twice with dielectric-dependent PBE0, 6 runs (110 atoms): 381 to 506 s each on 16 vCPUs (AMD EPYC).", "melt and quench of the film with PET-MAD, 16 runs (162 atoms): 2,779 to 4,248 s each on 4 vCPUs (AMD EPYC).", "relaxation of the sheet on the film with PET-MAD and D3, 16 runs (198 atoms): 366 to 785 s each on 4 vCPUs (AMD EPYC, Intel Xeon).", "r²SCAN+rVV10 relaxation of the stack in our DFT code, 15 runs (198 atoms): 132 to 308 s each on 16 vCPUs (AMD EPYC, Intel Xeon).", "r²SCAN+rVV10 relaxation of the stack in our DFT code, with no result as it stopped with an error, 2 runs: 454 to 759 s each on 16 vCPUs (AMD EPYC, Intel Xeon)."]}